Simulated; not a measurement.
{"formula": "ZrRh3In2", "space_group": "Cmmm", "property": "Bader charges", "method": {"name": "r²SCAN, with Bader's analysis of the density", "program": "our DFT code", "known_error": "In our tests on over 100 crystals, our DFT code's and VASP's mean charges of an element differed by 0.01 e in the median, and by about 0.3 e at most, in perchlorates, where our DFT code's match a calculation with all the electrons."}, "notes": ["Sites are numbered by element in the order of the structure's list, and are given only where an element's atoms differ by 0.05 e or more.", "A Bader charge is not an oxidation state: in a salt it's usually smaller, and in an alloy it also counts how the atoms share the space.", "Our own script averages the atoms' charges, and gives any maximum of the density on a bond between two like atoms of a non-metal or metalloid to those atoms.", "Electrons between the atoms, as in an electride, count as an atom's unless the density has a maximum there."], "values": {"mean_charges_e": {"Zr": 1.7, "Rh": -0.93, "In": 0.55}, "charges_of_unlike_sites_e": {"Rh1": -0.89, "Rh2": -0.95, "In1": 0.49, "In2": 0.63, "In3": 0.53}, "mean_basin_volumes_Å3": {"Zr": 12.6, "Rh": 19.0, "In": 15.7}}, "structure": {"cell": {"a": 4.638, "b": 13.933, "c": 6.253}, "sites": [["Zr", "4i", 0, 0.1618, 0], ["Rh", "4k", 0, 0, 0.2578], ["Rh", "8n", 0, 0.3294, 0.2441], ["In", "2b", 0.5, 0, 0], ["In", "2c", 0.5, 0, 0.5], ["In", "4j", 0, 0.1678, 0.5]], "relaxed_in": "r²SCAN", "starting_structure": "a calculated one from the Alexandria database"}, "ground_state": {"method": "r²SCAN", "program": "our DFT code", "energy_above_hull_meV_per_atom": 26, "magnetic_order": "none"}, "run_times": {"this_property": ["Our DFT code, r²SCAN single point with Bader charges (12 atoms, 432 k-points): 51 s on 4 vCPUs (AMD EPYC)."]}}